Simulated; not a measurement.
{"formula": "Mn(HSO4)2", "space_group": "P2_1/c", "property": "dielectric response", "method": {"name": "r²SCAN+U (U = 1.7 eV on Mn) finite displacements for the vibrations and the Born charges, by forces and Berry phases, and HSE06 perturbation theory for the electronic permittivity, at 0 K, in its magnetic order", "program": "dft", "known_error": "In our tests of this method on magnetic insulators in which HSE06 gave a value, most of them with a U, the electronic permittivity was typically 5% from the measured one (12 crystals, whose mean errors reached 10%), and the static one typically 7% (15, many measured at room temperature, whose mean errors reached 21%), but no tested crystal was molecular or hydrogen-bonded."}, "notes": ["Perturbation theory here doesn't take r²SCAN with spin, so the electronic permittivity is HSE06's, on the same structure.", "Harmonic stretches of bonds to H lie several per cent above the real ones.", "Any group that turns in the real crystal, and would add to the static permittivity, is held here in one orientation.", "The indices and the reflectance, at normal incidence, hold well below the gap and above the vibrations, and the polarisability is by Clausius and Mossotti's relation. A single permittivity is a mean over directions, and the single index and the reflectance follow from the mean electronic permittivity. The principal indices are listed lowest first, and the birefringence is their spread.", "Tensors have x along a and y in the plane of a and b, and a Born tensor is that of the atom at its site's listed position, with a row for each direction of the field. An element's sites are numbered in the structure's order.", "The listed frequencies are harmonic, at Γ and transverse, with each degenerate set given once. Stability away from Γ wasn't calculated.", "The remaining notes are on the crystal's structure and ground state.", "In our tests on oxides of divalent Mn or Ni, the gap in r²SCAN with a U was mostly too narrow, by up to 1.8 eV.", "r²SCAN+U can choose the wrong magnetic order, or give one to a crystal that really has none."], "structure": {"cell": {"a": 5.043, "b": 8.433, "c": 8.273, "beta": 116.54}, "sites": [["Mn", "2a", 0, 0, 0], ["H", "4e", 0.4341, 0.0166, 0.6514], ["S", "4e", 0.3367, 0.6788, 0.2751], ["O", "4e", 0.0841, 0.6254, 0.3008], ["O", "4e", 0.3055, 0.6549, 0.7171], ["O", "4e", 0.3342, 0.5871, 0.1104], ["O", "4e", 0.38, 0.1507, 0.0682]], "relaxed_in": "r²SCAN+U (U = 1.7 eV on Mn)", "starting_structure": "a calculated one from the Materials Project"}, "values": {"static_permittivity": 5.25, "electronic_permittivity": 2.35, "ionic_permittivity": 2.89, "refractive_index": 1.53, "principal_refractive_indices": [1.506, 1.537, 1.558], "birefringence": 0.052, "reflectance_below_the_gap": 0.044, "electronic_polarisability_Å3_per_formula_unit": 11.7, "static_permittivity_tensor": [[5.72, 0, 0.37], [0, 5.8, 0], [0.37, 0, 4.21]], "electronic_permittivity_tensor": [[2.36, 0, 0.02], [0, 2.43, 0], [0.02, 0, 2.27]], "born_charges_e": [{"site": "Mn", "mean": 2.58, "tensor": [[2.79, -0.18, -0.19], [-0.19, 2.5, -0.14], [0.36, 0.17, 2.46]]}, {"site": "H", "mean": 0.68, "tensor": [[0.56, 0.35, 0.2], [0.42, 1.09, 0.37], [0.05, 0.02, 0.39]]}, {"site": "S", "mean": 3.61, "tensor": [[3.67, -0.06, 0.13], [-0.02, 3.88, -0.29], [-0.28, -0.47, 3.29]]}, {"site": "O1", "mean": -1.41, "tensor": [[-2.11, -0.52, 0.36], [-0.51, -1.09, 0.25], [0.44, 0.29, -1.04]]}, {"site": "O2", "mean": -1.56, "tensor": [[-0.96, 0.08, -0.19], [0.16, -2.56, -0.51], [-0.06, -0.66, -1.17]]}, {"site": "O3", "mean": -1.2, "tensor": [[-0.97, 0.45, 0.26], [0.46, -1.47, -0.3], [0.31, -0.37, -1.17]]}, {"site": "O4", "mean": -1.41, "tensor": [[-1.59, -0.34, -0.66], [-0.37, -1.1, -0.31], [-0.63, -0.35, -1.53]]}], "infrared_active_frequencies_cm-1": [51, 89, 97, 106, 119, 128, 133, 149, 165, 195, 220, 223, 238, 256, 282, 406, 416, 423, 424, 557, 559, 564, 569, 598, 606, 629, 634, 876, 885, 1058, 1073, 1140, 1187, 1212, 1221, 1263, 1308, 3262, 3319], "permittivity_that_each_adds": [0.01, 0.15, 0.0, 0.32, 0.06, 0.2, 0.08, 0.08, 0.17, 0.16, 0.17, 0.28, 0.03, 0.15, 0.25, 0.01, 0.0, 0.03, 0.01, 0.01, 0.01, 0.07, 0.02, 0.02, 0.01, 0.01, 0.07, 0.06, 0.04, 0.06, 0.03, 0.03, 0.09, 0.12, 0.0, 0.0, 0.04, 0.03, 0.01], "other_optical_frequencies_cm-1": [51, 80, 80, 108, 116, 134, 137, 149, 185, 201, 209, 264, 396, 411, 421, 439, 557, 568, 571, 573, 593, 603, 627, 647, 884, 906, 1067, 1097, 1167, 1187, 1197, 1230, 1291, 1354, 3259, 3298], "highest_polar_longitudinal_frequency_cm-1": 3334}, "ground_state": {"method": "r²SCAN+U", "program": "dft", "energy_above_hull_meV_per_atom": 0, "magnetic_order": "antiferromagnetic"}, "notes_on_the_results": {"notes": ["Of the 2.89 that the ions add to the mean permittivity, 0.32 comes from the vibration at 106 cm⁻¹ (kinetic energy 51% O, 27% Mn and 21% S), 0.28 from that at 223 cm⁻¹ (58% O and 34% Mn) and 0.25 from that at 282 cm⁻¹ (51% O and 42% Mn). The lowest vibration that adds 0.1 or more is at 89 cm⁻¹ (92% O), and adds 0.15. The polar vibrations' mean frequency, weighted by what each adds and taken over inverse squares, is 170 cm⁻¹. That leaves out those under 89 cm⁻¹, which together add only 0.01.", "The lowest optical vibration's kinetic energy is 71% O, 17% S and 11% Mn, and the highest one's 94% H.", "The structure's symmetry forbids piezoelectricity.", "For comparison, the crystal was relaxed again and calculated wholly in PBEsol, with a U of 3.9 eV on Mn. Its volume there is 2.4% larger. Its gap on the k-mesh is then 5.02 eV. That gives a mean electronic permittivity of 2.49 and a static one of 5.71, with the lowest vibration at 51 cm⁻¹. That relaxation, and any run in PBEsol with phonons or Berry phases, count in this record's times, but not in its values."]}, "run_times": {"this_property": ["r²SCAN+U finite-difference Γ-point phonons with their ground state (26 atoms, 36 k-points, spin-polarised): 17 min on 16 vCPUs (Intel Xeon).", "r²SCAN+U single point with Berry-phase polarisation, 40 runs (26 atoms, 45 k-points, spin-polarised): 15 to 36 s each on 16 vCPUs (Intel Xeon), summing to 14 min.", "HSE06 single point (26 atoms, 8 k-points, spin-polarised): 42 s on 16 vCPUs (Intel Xeon).", "HSE06 DFPT permittivity and Born charges with their ground state (26 atoms, 8 k-points, further k-points of its own for the field's response, spin-polarised): 11 min on 16 vCPUs (Intel Xeon).", "PBEsol+U single point, 2 runs (26 atoms, spin-polarised): 8 s (36 k-points) and 23 s (144 k-points) on 16 vCPUs (AMD EPYC).", "PBEsol+U relaxation (26 atoms, 36 k-points, spin-polarised, 9 steps): 19 s on 16 vCPUs (AMD EPYC).", "PBEsol+U single point with band energies, 2 runs (26 atoms, 144 k-points, spin-polarised): 23 s (bands at 36 k-points) and 36 s (bands at 134 k-points) on 16 vCPUs (AMD EPYC).", "PBEsol+U DFPT Γ-point phonons, permittivity and Born charges with their ground state (26 atoms, 36 k-points, further k-points of its own for the field's response, spin-polarised): 2.2 min on 16 vCPUs (Intel Xeon).", "Together these used 12 vCPU-hours."]}}